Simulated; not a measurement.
{"formula": "Sc2ZrPt3", "space_group": "Cmmm", "property": "optical response and colour of a metal", "method": {"name": "r²SCAN", "program": "dft", "known_error": "In our tests on 21 metals, its reflectance near 633 nm missed the measured one by 4 percentage points in the median, but by 19 to 28 in copper, TiN and AuAl₂, and in an earlier test by 38 in VN."}, "notes": ["The spectrum is that of independent particles, without local fields or spin–orbit coupling. The free electrons' damping isn't calculated, but taken as 0.1 eV. The transitions between bands are smeared by 0.1 eV, and their lifetimes, which would smooth peaks and dips, are left out.", "A reflectance is a flat surface's at normal incidence, and the colour is that of its mirror reflection in daylight. They and ε are means over polarisations. The film is free-standing and has that mean ε, and the sunlight is AM1.5G. The sphere is far smaller than the wavelength, and a value for a range is a mean over photon energy. The dip is the lowest clear local minimum from 390 to 750 nm, and its place is only rough.", "The lowest plasmon is taken as the first energy at which ε₁ rises through zero with an ε₂ under 2, or under 5 if that zero is sharp. The strongest peak of energy loss can lie far higher."], "values": {"unscreened_plasma_energy_of_free_electrons_eV": 6.3, "least_unscreened_plasma_energy_over_polarisations_eV": 5.78, "polarisation_of_plasmon_and_onset": "along c", "lowest_plasmon_eV": 2.6, "interband_onset_eV": null, "width_of_clear_window_above_plasmon_eV": 0.0, "reflectance_percent": {"450 nm": 16, "550 nm": 56, "633 nm": 61, "650 nm": 64}, "permittivity_at_633_nm": {"ε1": -6.7, "ε2": 8.0}, "dip_in_reflectance": {"wavelength_nm": 440, "reflectance_percent": 16}, "interband_ε2": {"0.5 eV": 50, "0.75 eV": 19, "1 eV": 12, "1.25 eV": 13, "1.5 eV": 11, "2 eV": 7.5, "3 eV": 3.1, "5 eV": 18}, "plasmonic_quality_−ε1/ε2_at_633_nm": 0.83, "colour_CIELAB": {"L*": 78, "a*": -5, "b*": 45, "C*": 45}, "sunlight_absorbed_by_an_opaque_piece_percent": 35, "daylight_through_a_10_nm_film_percent": 54, "width_of_hyperbolic_range_eV": 0.0, "absorption_of_a_small_sphere_in_water_um2_per_um3": {"400 to 700 nm": 30, "700 to 1350 nm": 5.2}, "mean_interband_ε2_from_800_to_2500_nm": 18}, "structure": {"cell": {"a": 4.693, "b": 14.122, "c": 3.276}, "sites": [["Sc", "4i", 0, 0.3312, 0], ["Zr", "2a", 0, 0, 0], ["Pt", "2c", 0.5, 0, 0.5], ["Pt", "4j", 0, 0.165, 0.5]], "relaxed_in": "r²SCAN", "starting_structure": "a calculated one from the Alexandria database"}, "ground_state": {"method": "r²SCAN", "program": "dft", "energy_above_hull_meV_per_atom": 90, "magnetic_order": "none"}, "notes_on_the_results": {"notes": ["The free electrons' plasma energy is 6.30 eV (6.4 along a, 5.8 along b and 6.7 along c). The plasmon is given for light polarised along c, where the crystal conducts best. With the transitions between bands, the lowest plasmon lies at 2.60 eV, where that polarisation's ε₁ rises through zero and ε₂, with the free electrons' part, is 3.2. With such a loss a zero counts only if its width is under a fifth of its energy, and this one's width is 0.44 eV. By axis, the lowest plasmons are: none under 8 eV (a zero at 2.60 eV is too damped) along a, 2.58 eV along b and 2.60 eV along c.", "Up to 8 eV, the mean ε₂ of the transitions between bands has a local peak of 21 at 4.8 eV. For light polarised along c, the ε₂ of the transitions between bands is already over 1 at 0.3 eV, the lowest energy that is looked at, so no onset is given. It is over 1 at the plasmon, so no clear window, in which it would stay under 1, opens there.", "At 633 nm, depending on the polarisation, it reflects 61% along a, 60% along b and 63% along c, a contrast of 4 points by the unrounded values.", "Between 0.5 and 5 eV, a small sphere of it in water absorbs with its most prominent peak at 2.43 eV, where its cross-section for each volume is 58 μm² per μm³ and ε is −2.4 + 4.1i for the polarisation that absorbs most. The sphere's plasmon needs ε₁ near −3.5 and a small ε₂.", "From 4.81 eV to 4.91 eV, ε₁ is negative for one polarisation and positive for another. But to count as hyperbolic it has to be larger in size than ε₂ in both, and no such range is 0.05 eV wide. Within that stretch it comes nearest at 4.86 eV, where ε is 0.17 + 20i along a, 1.1 + 20i along b and −1.1 + 19i along c."]}, "run_times": {"this_property": ["r²SCAN single point with independent-particle optics (6 atoms, 486 k-points, 110 bands, k·p interpolation between the k-points): 2.0 min on 4 vCPUs (AMD EPYC)."]}}